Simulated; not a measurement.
{"formula": "USnTe", "space_group": "P4/nmm", "property": "Bader charges", "method": {"name": "r²SCAN+rVV10, with Bader's analysis of the density", "program": "our DFT code", "known_error": "In our tests on over 100 crystals, our DFT code's and VASP's mean charges of an element differed by 0.01 e in the median, and by about 0.3 e at most, in perchlorates, where our DFT code's match a calculation with all the electrons."}, "notes": ["A Bader charge is not an oxidation state: in a salt it's usually smaller, and in an alloy it also counts how the atoms share the space.", "Our own script averages the atoms' charges, and gives any maximum of the density on a bond between two like atoms of a non-metal or metalloid to those atoms.", "Electrons between the atoms, as in an electride, count as an atom's unless the density has a maximum there.", "The values leave out spin–orbit coupling.", "The remaining notes are on the crystal's structure and ground state.", "A partly filled 5f shell has several states in r²SCAN, and a calculation can end in one that is up to 0.1 eV per atom above the lowest, with another gap and another ranking of the magnetic orders. In our tests, r²SCAN's volumes for metals with moments on uranium ran from 4% too small to 7% too large.", "DFT can miss strong correlation in the 5f bands of uranium, so the real states at the Fermi level may be quite different.", "r²SCAN+rVV10 can give a metal moments that are too large, or that the real one lacks, and can choose the wrong order."], "caution": "The crystal's structure or ground state is in some doubt; see the notes after the results.", "values": {"mean_charges_e": {"U": 1.52, "Sn": -0.49, "Te": -1.03}, "mean_basin_volumes_Å3": {"U": 22.9, "Sn": 28.0, "Te": 34.0}}, "structure": {"origin_choice": 2, "cell": {"a": 4.267, "c": 9.326}, "sites": [["U", "2c", 0.25, 0.25, 0.2755], ["Sn", "2a", 0.75, 0.25, 0], ["Te", "2c", 0.25, 0.25, 0.6284]], "relaxed_in": "r²SCAN+rVV10", "starting_structure": "a measured one from the Crystallography Open Database"}, "ground_state": {"method": "r²SCAN+rVV10", "program": "our DFT code", "energy_above_hull_meV_per_atom": 0, "magnetic_order": "antiferromagnetic"}, "notes_on_the_results": {"notes": ["The remaining notes are on the crystal's structure and ground state.", "The ground state's moments on uranium are the spins alone, without the orbital moments that spin–orbit coupling brings. The real moments on uranium, and their order, may be quite different, and in many such metals they vanish."]}, "run_times": {"this_property": ["Our DFT code, r²SCAN+rVV10 single point with Bader charges (12 atoms, 256 k-points, spin-polarised): 41 s on 16 vCPUs (AMD EPYC)."]}}